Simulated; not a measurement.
{"formula": "YAgSn2Se4", "space_group": "P2/m", "property": "refractive index and optical absorption", "method": {"name": "r²SCAN+rVV10 by independent particles, moved to HSE06's gap, without excitons, local fields, phonons or spin–orbit coupling", "program": "dft", "known_error": "In our tests on 54 crystals with direct gaps over 1.2 eV, it missed the refractive index measured below the gap by 3% on average, while Abbe numbers were about a quarter too high, and absorption near the edge was often only half the measured."}, "notes": ["The onsets share the error of HSE06's gap. In our tests on 80 compounds of Cu or Ag, HSE06 missed the measured gap by 0.35 eV on average, and was usually too narrow.", "Coordinates of k are in the reciprocal axes of the conventional cell.", "The remaining notes are on the crystal's structure and ground state.", "r²SCAN+rVV10 puts Cu's and Ag's filled d levels too high, so such a compound's gap is typically 0.6 to 1.1 eV too narrow, and can close."], "caution": "Some of these results are doubtful; see the notes after them.", "structure": {"cell": {"a": 7.089, "b": 4.146, "c": 7.337, "beta": 109.34}, "sites": [["Ag", "1a", 0, 0, 0], ["Y", "1e", 0.5, 0.5, 0], ["Sn", "1f", 0, 0.5, 0.5], ["Sn", "1g", 0.5, 0, 0.5], ["Se", "2m", 0.259, 0, 0.7625], ["Se", "2n", 0.2474, 0.5, 0.2353]], "relaxed_in": "r²SCAN+rVV10", "starting_structure": "a calculated one from the Alexandria database"}, "values": {"refractive_index_at_long_wavelengths": 3.58, "electronic_permittivity": 12.8, "refractive_index_at_589_nm": 4.88, "refractive_index_at_589_nm_by_polarisation": {"at 9° from a": 4.63, "nearly perpendicular to the ab plane": 4.96, "along b": 5.04}, "birefringence_at_long_wavelengths": 0.203, "birefringence_at_589_nm": 0.404, "abbe_number": null, "onset_of_direct_absorption_at_1_per_μm_eV": 1.5, "onset_above_band_gap_eV": 0.57, "onset_of_direct_absorption_at_10_per_μm_eV": 2.05, "direct_absorption_at_589_nm_per_μm": 16, "efficiency_of_an_ideal_solar_cell_0.5_μm_thick_by_direct_absorption_percent": 19.0}, "ground_state": {"method": "r²SCAN+rVV10", "program": "dft", "energy_above_hull_meV_per_atom": 87, "magnetic_order": "none"}, "notes_on_the_results": {"notes": ["Every transition is moved up by 0.24 eV, which makes the least direct gap 1.03 eV, as in HSE06. The band gap in HSE06 is 0.93 eV, and without phonons nothing is absorbed between the two.", "The transition across r²SCAN+rVV10's least direct gap, at the zone-boundary point k = (0, 0, 0.5), is weak: its Kane energy 2|p|²/m is 0.53 eV, as a mean over polarisations. The first transition at that point whose mean Kane energy is 1 eV or more lies 0.66 eV higher.", "Direct absorption that is under 1 per μm, but can still matter in a thick piece, begins at the least direct gap of 1.03 eV.", "Some polarisation reaches 1 per μm at 1.36 eV, and at 1.77 eV all of them do, a spread of 0.41 eV. The first polarisation lies at 53° from c and the last at 3° from a, 54° apart.", "Up to 8 eV, the mean ε₂, smoothed by 0.1 eV, has a peak of 23 at 3.4 eV.", "Light of 589 nm lies above the direct gap, so the index there is the real part of a complex one, which we haven't tested and which can change fast with the wavelength. The mean index doesn't rise from 656 nm to 486, where it is 4.43 and 4.39, so it has no Abbe number.", "Sunlight (AM1.5G) offers 51.9 mA/cm² above the band gap of 0.93 eV, of which a film 500 nm thick on a mirror, with no reflection at its front, absorbs 32.9 by direct transitions. With only the radiative loss of a perfect absorber with that gap, a film's efficiency would be 19.0%.", "Spin–orbit coupling, which is left out, narrows the least direct gap by 0.05 eV, and may move the onsets by as much."]}, "run_times": {"this_property": ["HSE06 single point with band energies (8 atoms, 80 k-points, bands at 5 k-points): 30 s on 16 vCPUs (AMD EPYC).", "HSE06 single point (8 atoms, 80 k-points): 17 s on 16 vCPUs (AMD EPYC).", "r²SCAN+rVV10 single point with independent-particle optics (8 atoms, 168 k-points, 84-point k-mesh for the optics, 104 bands, k·p interpolation between the k-points): 62 s on 4 vCPUs (AMD EPYC).", "r²SCAN+rVV10 single point with independent-particle optics (8 atoms, 168 k-points, 1 k-point for the optics, 18 empty bands): 34 s on 4 vCPUs (AMD EPYC).", "Together these used 19 vCPU-minutes."]}}